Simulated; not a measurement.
{"material": "amorphous Si₂Ta₂O₉ on InGaP₂", "family": "amorphous insulators on silicon, germanium and other cubic channels", "design": {"channel": "InGaP2", "host": "Ta", "guest": "Si", "share": 0.5, "nitrogen": 0}, "what": "one periodic stack of amorphous Si₂Ta₂O₉ and InGaP₂(001), with two interfaces", "formula": "Ga24In24Ta20O102P40Si20", "method": "A stack is periodic, with two abrupt interfaces on InGaP₂(001), and has no native oxide, interlayer, hydrogen or fixed charge. Both of the channel's faces end in Ga and In. The insulator has just enough extra anions to take the electrons of the faces' cut bonds. The channel is an unstrained, ordered cell of eight atoms, and not a random alloy. The insulator was melted and quenched between the faces by the learned potential PET-MAD, with every mass set to 25 u, under restraints that keep the channel whole, its back bonds free of anions, the anions apart and the film unpolarised. Then r²SCAN relaxed it for up to about eight steps at one k-point, with the channel's inner planes held, and lined up the two sides by the potentials at their atoms. The insulator's edges are medians over 6 cells of the glass alone, which PET-MAD quenched and r²SCAN relaxed. They are from PBE0 with 1/ε∞ of exact exchange, in one snapshot of PET-MAD's zero-point and 300 K vibrations. The channel's edges are HSE06's at r²SCAN's lattice, with the valence edge raised as spin–orbit coupling raises r²SCAN's. The code is our DFT code, but for the channel's lattice and spin–orbit shift and the glass's ε∞, which are VASP's.", "check_against_measurements": {"summary": "This method failed its check, against internal photoemission from one group on 12 channels and photoemission from seven groups on silicon. Between channels, a change in the insulator's conduction edge over the channel's valence edge was 0.68 eV off (root mean square), where 0.5 was allowed and predicting no change gives 0.70. A change of insulator was 0.69 eV off for electrons, against 0.64, and 0.87 for holes, against 0.92. Without silica, both were about twice as far off as predicting no change. Against internal photoemission, the conduction edges of insulators other than silica lay 0.5 eV too low on silicon, on average, and 0.5 eV too high on germanium. Barriers for holes were 0.7 eV too high on average, and Al₂O₃'s and HfO₂'s on silicon 0.9 to 2.3 eV too high. Nine of the alloy channels weren't compared, SiGe among them. The channel's gap, which the barrier for electrons subtracts, is unchecked, as are the density, the permittivity and the bonds.", "properties": {}}, "caveats": ["The potential feels no long-range field, and it sets where the ions near the interface end up, and so the interface's dipole. Melting eight pairs again in r²SCAN moved their mean barriers by up to 0.7 eV, and the standard errors leave that out.", "A stack has a gap if r²SCAN gives it over 0.3 eV at its one k-point. The others are averaged in, and the mean is unsound if they are the majority.", "By our own rule, a cell is partly crystallised if its cations' strongest Bragg peak is over half a perfect crystal's. Glassy ones have 0.15 to 0.4 of it, and some lie between.", "The hybrid's gaps of these glasses can miss those of real films by about 2 eV either way. Silica's is 9.9 eV against a measured 8.9 (Afanas'ev and Stesmans, 2000)."], "this_stack": {"electron_barrier_ev": 1.009, "hole_barrier_ev": 4.005, "r2scan_gap_at_one_k_point_ev": 1.607}, "mean_of_all_stacks": {"electron_barrier_ev": 1.655, "hole_barrier_ev": 3.36, "percent_with_a_gap": 100.0}, "partly_crystallised": false, "strongest_bragg_peak_of_the_cations": 0.182, "mean_atom_of_the_channel_faces": {"bonds_to_insulator_anions": 2.438, "bonds_to_insulator_cations": 0.0, "bonds_along_the_face": 0.0, "share_with_under_four_bonds": 0.0}, "largest_force_left_ev_angstrom": 0.103, "quench_ps": 13.8, "structure_from_learned_potential": {"lattice_angstrom": [[11.355, 0.0, 0.0], [0.0, 11.355, 0.0], [0.0, 0.0, 31.995]], "sites_fractional": [["Ga", 0.9548, 0.0282, 0.45], ["In", 0.2264, 0.1917, 0.4492], ["Ga", 0.0282, 0.5266, 0.4466], ["In", 0.2578, 0.7747, 0.4394], ["Ga", 0.4819, 0.0054, 0.4392], ["In", 0.7405, 0.2464, 0.4471], ["Ga", 0.5242, 0.5367, 0.4524], ["In", 0.7556, 0.7406, 0.4485], ["P", 0.1276, 0.3703, 0.4056], ["P", 0.3818, 0.1321, 0.3945], ["P", 0.1113, 0.8911, 0.3976], ["P", 0.3902, 0.6291, 0.4031], ["P", 0.6092, 0.3833, 0.4052], ["P", 0.8781, 0.141, 0.3962], ["P", 0.6196, 0.8733, 0.4014], ["P", 0.8945, 0.6263, 0.4], ["Ga", 0.0074, 0.2584, 0.3559], ["In", 0.2502, 0.9987, 0.3525], ["Ga", 0.0067, 0.7557, 0.356], ["In", 0.2557, 0.4996, 0.358], ["Ga", 0.5034, 0.2591, 0.3557], ["In", 0.7486, 0.9983, 0.3554], ["Ga", 0.5045, 0.7516, 0.3567], ["In", 0.7519, 0.4998, 0.3578], ["P", 0.1144, 0.125, 0.3105], ["P", 0.3856, 0.375, 0.3105], ["P", 0.1144, 0.625, 0.3105], ["P", 0.3856, 0.875, 0.3105], ["P", 0.6144, 0.125, 0.3105], ["P", 0.8856, 0.375, 0.3105], ["P", 0.6144, 0.625, 0.3105], ["P", 0.8856, 0.875, 0.3105], ["Ga", 0.0, 0.0, 0.2662], ["In", 0.25, 0.25, 0.2662], ["Ga", 0.0, 0.5, 0.2662], ["In", 0.25, 0.75, 0.2662], ["Ga", 0.5, 0.0, 0.2662], ["In", 0.75, 0.25, 0.2662], ["Ga", 0.5, 0.5, 0.2662], ["In", 0.75, 0.75, 0.2662], ["P", 0.1144, 0.375, 0.2218], ["P", 0.3856, 0.125, 0.2218], ["P", 0.1144, 0.875, 0.2218], ["P", 0.3856, 0.625, 0.2218], ["P", 0.6144, 0.375, 0.2218], ["P", 0.8856, 0.125, 0.2218], ["P", 0.6144, 0.875, 0.2218], ["P", 0.8856, 0.625, 0.2218], ["Ga", 0.0, 0.25, 0.1774], ["In", 0.25, 0.0, 0.1774], ["Ga", 0.0, 0.75, 0.1774], ["In", 0.25, 0.5, 0.1774], ["Ga", 0.5, 0.25, 0.1774], ["In", 0.75, 0.0, 0.1774], ["Ga", 0.5, 0.75, 0.1774], ["In", 0.75, 0.5, 0.1774], ["P", 0.1144, 0.125, 0.1331], ["P", 0.3856, 0.375, 0.1331], ["P", 0.1144, 0.625, 0.1331], ["P", 0.3856, 0.875, 0.1331], ["P", 0.6144, 0.125, 0.1331], ["P", 0.8856, 0.375, 0.1331], ["P", 0.6144, 0.625, 0.1331], ["P", 0.8856, 0.875, 0.1331], ["Ga", 0.9976, 0.0002, 0.0884], ["In", 0.2464, 0.2532, 0.0894], ["Ga", 0.0025, 0.5013, 0.0887], ["In", 0.2432, 0.7562, 0.0893], ["Ga", 0.4972, 0.0011, 0.0909], ["In", 0.7535, 0.2462, 0.0923], ["Ga", 0.5013, 0.4987, 0.0917], ["In", 0.7471, 0.7574, 0.0859], ["P", 0.1229, 0.3845, 0.0426], ["P", 0.3766, 0.1201, 0.0482], ["P", 0.1133, 0.8786, 0.0396], ["P", 0.3823, 0.6223, 0.0514], ["P", 0.6198, 0.3741, 0.0504], ["P", 0.8779, 0.121, 0.0469], ["P", 0.6069, 0.8887, 0.0437], ["P", 0.8958, 0.6287, 0.0427], ["Ga", 0.9934, 0.2543, 0.009], ["In", 0.2741, 0.9755, 0.9973], ["Ga", 0.0326, 0.7278, 0.9961], ["In", 0.2611, 0.5139, 0.9983], ["Ga", 0.4913, 0.2556, 0.0103], ["In", 0.7073, 0.055, 0.9979], ["Ga", 0.4873, 0.7496, 0.0077], ["In", 0.7688, 0.4823, 0.0065], ["O", 0.6973, 0.7448, 0.7497], ["Si", 0.558, 0.563, 0.6746], ["O", 0.3241, 0.0914, 0.9511], ["O", 0.6109, 0.9091, 0.5959], ["Ta", 0.522, 0.498, 0.9464], ["O", 0.993, 0.3639, 0.7298], ["Ta", 0.8464, 0.8628, 0.9246], ["Ta", 0.4112, 0.9704, 0.668], ["Si", 0.6281, 0.3902, 0.6123], ["O", 0.3776, 0.5057, 0.5823], ["O", 0.3291, 0.5773, 0.7631], ["O", 0.5666, 0.3708, 0.8283], ["O", 0.4567, 0.4798, 0.5018], ["O", 0.4836, 0.6486, 0.6438], ["Si", 0.937, 0.7683, 0.8391], ["O", 0.8775, 0.4364, 0.8103], ["Si", 0.4637, 0.6203, 0.7627], ["O", 0.4938, 0.2657, 0.901], ["O", 0.4332, 0.3845, 0.9796], ["Si", 0.3149, 0.9602, 0.5106], ["O", 0.484, 0.0724, 0.6309], ["O", 0.0761, 0.1073, 0.4808], ["O", 0.7685, 0.1832, 0.9576], ["O", 0.3449, 0.0685, 0.7057], ["Ta", 0.6356, 0.0808, 0.6026], ["O", 0.3567, 0.5715, 0.9443], ["Ta", 0.4561, 0.1091, 0.9202], ["Ta", 0.2856, 0.7243, 0.9241], ["Ta", 0.5693, 0.8365, 0.8781], ["O", 0.1468, 0.5494, 0.7175], ["O", 0.5794, 0.148, 0.8378], ["O", 0.5241, 0.8935, 0.698], ["Si", 0.9991, 0.3931, 0.6811], ["O", 0.8923, 0.748, 0.7922], ["Ta", 0.5891, 0.8678, 0.7586], ["Si", 0.6941, 0.0346, 0.4996], ["O", 0.0712, 0.8165, 0.8447], ["O", 0.1652, 0.6661, 0.9685], ["O", 0.5685, 0.6278, 0.9781], ["O", 0.3882, 0.892, 0.4664], ["O", 0.933, 0.6357, 0.8575], ["O", 0.6701, 0.091, 0.5465], ["O", 0.5498, 0.4326, 0.653], ["Si", 0.9475, 0.6815, 0.657], ["O", 0.7598, 0.4223, 0.6299], ["O", 0.6626, 0.8941, 0.5048], ["Ta", 0.8245, 0.3086, 0.9273], ["O", 0.1536, 0.6939, 0.7853], ["O", 0.9848, 0.2491, 0.5451], ["O", 0.1293, 0.0463, 0.8132], ["O", 0.2855, 0.367, 0.7241], ["O", 0.9413, 0.8704, 0.4635], ["Si", 0.9168, 0.361, 0.5214], ["Si", 0.7807, 0.4878, 0.6737], ["O", 0.9888, 0.9266, 0.7542], ["O", 0.8778, 0.4506, 0.8961], ["O", 0.1296, 0.0833, 0.8966], ["O", 0.3372, 0.0899, 0.4872], ["O", 0.7134, 0.2506, 0.7717], ["Si", 0.0264, 0.1143, 0.9288], ["O", 0.6217, 0.2491, 0.6074], ["O", 0.0066, 0.4255, 0.4898], ["O", 0.6279, 0.6382, 0.4748], ["Si", 0.8538, 0.5178, 0.8537], ["O", 0.1285, 0.392, 0.6619], ["O", 0.2719, 0.8932, 0.6494], ["O", 0.459, 0.7612, 0.7602], ["O", 0.8774, 0.6902, 0.499], ["O", 0.2237, 0.8749, 0.9103], ["O", 0.6959, 0.7695, 0.9029], ["Ta", 0.8485, 0.8308, 0.7442], ["O", 0.5944, 0.8576, 0.8206], ["O", 0.439, 0.7531, 0.8961], ["O", 0.0755, 0.1524, 0.9745], ["O", 0.9433, 0.9975, 0.932], ["O", 0.5557, 0.9776, 0.9086], ["O", 0.5207, 0.587, 0.807], ["Si", 0.3657, 0.5854, 0.6233], ["O", 0.9375, 0.752, 0.9507], ["O", 0.4248, 0.9104, 0.5421], ["O", 0.1698, 0.162, 0.7415], ["O", 0.7746, 0.0718, 0.6359], ["Si", 0.2192, 0.6481, 0.7438], ["O", 0.5258, 0.5188, 0.8876], ["O", 0.9938, 0.9438, 0.5385], ["O", 0.8236, 0.0704, 0.4858], ["O", 0.5966, 0.4644, 0.5709], ["O", 0.7399, 0.9097, 0.9635], ["O", 0.2186, 0.0397, 0.5482], ["Si", 0.226, 0.4541, 0.6914], ["O", 0.2272, 0.6635, 0.8705], ["Ta", 0.2202, 0.9867, 0.8611], ["Ta", 0.5584, 0.1847, 0.7784], ["Si", 0.5842, 0.5094, 0.8415], ["Si", 0.4837, 0.5288, 0.5474], ["O", 0.7206, 0.2856, 0.8806], ["Si", 0.5919, 0.2681, 0.8634], ["Ta", 0.0438, 0.0806, 0.7644], ["O", 0.8784, 0.4744, 0.554], ["O", 0.9758, 0.0902, 0.6991], ["Ta", 0.5715, 0.8171, 0.5484], ["O", 0.016, 0.7115, 0.5563], ["O", 0.4971, 0.2389, 0.7255], ["O", 0.8989, 0.3671, 0.9812], ["O", 0.1066, 0.6635, 0.4699], ["O", 0.863, 0.8663, 0.8636], ["O", 0.3607, 0.0623, 0.8696], ["O", 0.7449, 0.9572, 0.7467], ["Ta", 0.9285, 0.1322, 0.6475], ["O", 0.5369, 0.0309, 0.7663], ["O", 0.794, 0.321, 0.5012], ["Ta", 0.0362, 0.7902, 0.504], ["O", 0.9589, 0.2266, 0.9089], ["O", 0.5219, 0.5568, 0.723], ["O", 0.1995, 0.8597, 0.5024], ["O", 0.7172, 0.5538, 0.8462], ["O", 0.7114, 0.7147, 0.559], ["O", 0.9276, 0.2964, 0.6543], ["O", 0.6768, 0.4281, 0.9511], ["O", 0.8736, 0.6706, 0.6162], ["Ta", 0.3318, 0.2153, 0.7378], ["Ta", 0.0642, 0.0877, 0.5426], ["O", 0.7767, 0.4147, 0.717], ["O", 0.6034, 0.0961, 0.467], ["O", 0.0762, 0.7361, 0.6549], ["O", 0.2839, 0.8539, 0.8281], ["O", 0.3672, 0.8172, 0.9747], ["O", 0.9294, 0.5277, 0.673], ["O", 0.6967, 0.601, 0.6756], ["O", 0.4878, 0.673, 0.5511], ["O", 0.2678, 0.6862, 0.6206], ["Si", 0.215, 0.7645, 0.6581], ["Ta", 0.8548, 0.3359, 0.7652], ["O", 0.2514, 0.7434, 0.7075], ["Ta", 0.8594, 0.6391, 0.5555], ["O", 0.0339, 0.0896, 0.6078], ["O", 0.9356, 0.1949, 0.7825], ["O", 0.5456, 0.1393, 0.9729], ["Si", 0.1911, 0.7466, 0.8308], ["O", 0.3838, 0.2104, 0.7921], ["O", 0.8854, 0.7528, 0.694], ["O", 0.3259, 0.5042, 0.6625]]}, "structure_after_r2scan": {"lattice_angstrom": [[11.355, 0.0, 0.0], [0.0, 11.355, 0.0], [0.0, 0.0, 31.995]], "sites_fractional": [["Ga", 0.9652, 0.0151, 0.4439], ["In", 0.2358, 0.1867, 0.4465], ["Ga", 0.0273, 0.5188, 0.4429], ["In", 0.2503, 0.765, 0.4336], ["Ga", 0.4817, 0.0079, 0.4373], ["In", 0.7424, 0.242, 0.4442], ["Ga", 0.512, 0.5493, 0.4558], ["In", 0.762, 0.7543, 0.4485], ["P", 0.1284, 0.365, 0.4037], ["P", 0.3861, 0.1347, 0.3917], ["P", 0.107, 0.8895, 0.3948], ["P", 0.3908, 0.6255, 0.4008], ["P", 0.6082, 0.3888, 0.4078], ["P", 0.8803, 0.1394, 0.3939], ["P", 0.6189, 0.8721, 0.3997], ["P", 0.8887, 0.624, 0.3994], ["Ga", 0.0074, 0.2575, 0.3545], ["In", 0.2505, 0.9997, 0.352], ["Ga", 0.0007, 0.7521, 0.3548], ["In", 0.2533, 0.4957, 0.357], ["Ga", 0.5068, 0.2648, 0.3554], ["In", 0.7479, 0.9976, 0.3547], ["Ga", 0.5055, 0.7518, 0.3557], ["In", 0.7487, 0.4982, 0.3575], ["P", 0.1144, 0.125, 0.3105], ["P", 0.3856, 0.375, 0.3105], ["P", 0.1144, 0.625, 0.3105], ["P", 0.3856, 0.875, 0.3105], ["P", 0.6144, 0.125, 0.3105], ["P", 0.8856, 0.375, 0.3105], ["P", 0.6144, 0.625, 0.3105], ["P", 0.8856, 0.875, 0.3105], ["Ga", 0.0, 0.0, 0.2662], ["In", 0.25, 0.25, 0.2662], ["Ga", 0.0, 0.5, 0.2662], ["In", 0.25, 0.75, 0.2662], ["Ga", 0.5, 0.0, 0.2662], ["In", 0.75, 0.25, 0.2662], ["Ga", 0.5, 0.5, 0.2662], ["In", 0.75, 0.75, 0.2662], ["P", 0.1144, 0.375, 0.2218], ["P", 0.3856, 0.125, 0.2218], ["P", 0.1144, 0.875, 0.2218], ["P", 0.3856, 0.625, 0.2218], ["P", 0.6144, 0.375, 0.2218], ["P", 0.8856, 0.125, 0.2218], ["P", 0.6144, 0.875, 0.2218], ["P", 0.8856, 0.625, 0.2218], ["Ga", 0.0, 0.25, 0.1774], ["In", 0.25, 0.0, 0.1774], ["Ga", 0.0, 0.75, 0.1774], ["In", 0.25, 0.5, 0.1774], ["Ga", 0.5, 0.25, 0.1774], ["In", 0.75, 0.0, 0.1774], ["Ga", 0.5, 0.75, 0.1774], ["In", 0.75, 0.5, 0.1774], ["P", 0.1144, 0.125, 0.1331], ["P", 0.3856, 0.375, 0.1331], ["P", 0.1144, 0.625, 0.1331], ["P", 0.3856, 0.875, 0.1331], ["P", 0.6144, 0.125, 0.1331], ["P", 0.8856, 0.375, 0.1331], ["P", 0.6144, 0.625, 0.1331], ["P", 0.8856, 0.875, 0.1331], ["Ga", 0.9961, 0.001, 0.0882], ["In", 0.2452, 0.2535, 0.089], ["Ga", 0.0027, 0.4992, 0.0887], ["In", 0.243, 0.7552, 0.0891], ["Ga", 0.4961, 0.0021, 0.0911], ["In", 0.7556, 0.2435, 0.0915], ["Ga", 0.5013, 0.4978, 0.0911], ["In", 0.7468, 0.7563, 0.0865], ["P", 0.1179, 0.3793, 0.0402], ["P", 0.3754, 0.1191, 0.0469], ["P", 0.1073, 0.8742, 0.0393], ["P", 0.3796, 0.6194, 0.05], ["P", 0.6177, 0.3689, 0.0491], ["P", 0.8752, 0.116, 0.0442], ["P", 0.6024, 0.8856, 0.0435], ["P", 0.8925, 0.6247, 0.0428], ["Ga", 0.9873, 0.2503, 0.0045], ["In", 0.2687, 0.9713, 0.9988], ["Ga", 0.0234, 0.7237, 0.9955], ["In", 0.2593, 0.5074, 0.997], ["Ga", 0.4892, 0.2528, 0.0072], ["In", 0.6977, 0.0463, 0.9969], ["Ga", 0.4812, 0.7496, 0.0062], ["In", 0.7685, 0.4768, 0.0062], ["O", 0.6866, 0.7329, 0.7457], ["Si", 0.5584, 0.5328, 0.6755], ["O", 0.3007, 0.0774, 0.9481], ["O", 0.6304, 0.8834, 0.5796], ["Ta", 0.5188, 0.5025, 0.9448], ["O", 0.9955, 0.3361, 0.7228], ["Ta", 0.8275, 0.8504, 0.9241], ["Ta", 0.3985, 0.9664, 0.6616], ["Si", 0.6111, 0.3517, 0.6127], ["O", 0.3606, 0.4983, 0.5858], ["O", 0.323, 0.5698, 0.7585], ["O", 0.5368, 0.3613, 0.8254], ["O", 0.4483, 0.4777, 0.5029], ["O", 0.4912, 0.6233, 0.6447], ["Si", 0.9229, 0.7568, 0.8386], ["O", 0.8903, 0.4208, 0.8037], ["Si", 0.4583, 0.6115, 0.76], ["O", 0.4524, 0.2557, 0.8967], ["O", 0.4338, 0.3853, 0.9776], ["Si", 0.3223, 0.9428, 0.503], ["O", 0.4753, 0.0156, 0.6147], ["O", 0.089, 0.0941, 0.4748], ["O", 0.7487, 0.1828, 0.959], ["O", 0.3706, 0.1064, 0.6872], ["Ta", 0.6374, 0.044, 0.5941], ["O", 0.3509, 0.5672, 0.9421], ["Ta", 0.4339, 0.0987, 0.9185], ["Ta", 0.2743, 0.7196, 0.9247], ["Ta", 0.5514, 0.8302, 0.873], ["O", 0.1322, 0.5408, 0.7173], ["O", 0.5649, 0.1424, 0.8371], ["O", 0.5066, 0.8937, 0.6948], ["Si", 0.0002, 0.3668, 0.6743], ["O", 0.8761, 0.7493, 0.7916], ["Ta", 0.5833, 0.8615, 0.7534], ["Si", 0.7093, 0.0251, 0.4946], ["O", 0.0578, 0.8019, 0.8439], ["O", 0.1567, 0.6634, 0.9674], ["O", 0.563, 0.6353, 0.9743], ["O", 0.3799, 0.8854, 0.4556], ["O", 0.9178, 0.6204, 0.8526], ["O", 0.6792, 0.0843, 0.5405], ["O", 0.5422, 0.4021, 0.6546], ["Si", 0.9448, 0.6536, 0.6542], ["O", 0.7476, 0.3863, 0.6253], ["O", 0.6858, 0.8835, 0.4977], ["Ta", 0.804, 0.3029, 0.9258], ["O", 0.141, 0.668, 0.7881], ["O", 0.9988, 0.2358, 0.5391], ["O", 0.1197, 0.0234, 0.8061], ["O", 0.2592, 0.3531, 0.7273], ["O", 0.9365, 0.8563, 0.46], ["Si", 0.9276, 0.3491, 0.5181], ["Si", 0.7784, 0.4515, 0.6684], ["O", 0.9897, 0.8996, 0.7447], ["O", 0.8677, 0.4286, 0.8885], ["O", 0.0987, 0.0673, 0.8892], ["O", 0.356, 0.0771, 0.4826], ["O", 0.7122, 0.2464, 0.7743], ["Si", 0.002, 0.103, 0.9239], ["O", 0.6012, 0.2119, 0.6077], ["O", 0.0146, 0.419, 0.487], ["O", 0.5945, 0.6804, 0.479], ["Si", 0.8481, 0.4973, 0.8463], ["O", 0.1315, 0.3856, 0.6582], ["O", 0.2447, 0.8968, 0.6545], ["O", 0.4554, 0.7512, 0.7529], ["O", 0.8833, 0.671, 0.4954], ["O", 0.2085, 0.8653, 0.9075], ["O", 0.678, 0.7614, 0.897], ["Ta", 0.8421, 0.8104, 0.7393], ["O", 0.5788, 0.8563, 0.8144], ["O", 0.4241, 0.7458, 0.8916], ["O", 0.0597, 0.1529, 0.9664], ["O", 0.9241, 0.9846, 0.9326], ["O", 0.5349, 0.9696, 0.9032], ["O", 0.5078, 0.5849, 0.8063], ["Si", 0.3635, 0.5781, 0.6275], ["O", 0.9183, 0.7414, 0.9517], ["O", 0.4351, 0.8799, 0.5298], ["O", 0.1815, 0.117, 0.7318], ["O", 0.7799, 0.0461, 0.6266], ["Si", 0.2048, 0.637, 0.745], ["O", 0.5285, 0.5137, 0.8853], ["O", 0.0037, 0.9319, 0.532], ["O", 0.8392, 0.0628, 0.4819], ["O", 0.5721, 0.426, 0.5718], ["O", 0.712, 0.9045, 0.9582], ["O", 0.2305, 0.0249, 0.5408], ["Si", 0.2155, 0.4455, 0.6932], ["O", 0.2137, 0.6496, 0.8722], ["Ta", 0.2024, 0.9727, 0.858], ["Ta", 0.5541, 0.1827, 0.7781], ["Si", 0.5735, 0.4981, 0.8379], ["Si", 0.4694, 0.5095, 0.5512], ["O", 0.6812, 0.2899, 0.8841], ["Si", 0.5591, 0.2634, 0.863], ["Ta", 0.0461, 0.0525, 0.7552], ["O", 0.8905, 0.4553, 0.5529], ["O", 0.979, 0.0661, 0.691], ["Ta", 0.5767, 0.7787, 0.5331], ["O", 0.0208, 0.7003, 0.5526], ["O", 0.4916, 0.2623, 0.7304], ["O", 0.8927, 0.3634, 0.976], ["O", 0.1092, 0.6545, 0.4644], ["O", 0.8521, 0.8553, 0.8637], ["O", 0.3397, 0.0509, 0.8661], ["O", 0.7434, 0.9393, 0.7356], ["Ta", 0.9318, 0.1075, 0.6395], ["O", 0.5544, 0.0346, 0.758], ["O", 0.8035, 0.3145, 0.4976], ["Ta", 0.0382, 0.7773, 0.5004], ["O", 0.9218, 0.2045, 0.9025], ["O", 0.5241, 0.537, 0.7242], ["O", 0.2035, 0.8439, 0.4972], ["O", 0.7115, 0.5236, 0.8343], ["O", 0.7161, 0.6809, 0.5516], ["O", 0.936, 0.273, 0.6446], ["O", 0.6743, 0.4339, 0.9502], ["O", 0.8724, 0.6548, 0.6129], ["Ta", 0.3294, 0.2065, 0.7341], ["Ta", 0.0759, 0.0746, 0.5367], ["O", 0.7797, 0.374, 0.7104], ["O", 0.6176, 0.0888, 0.4622], ["O", 0.0728, 0.7114, 0.6509], ["O", 0.2691, 0.8372, 0.8259], ["O", 0.3605, 0.8145, 0.9721], ["O", 0.9249, 0.4973, 0.6657], ["O", 0.6983, 0.5657, 0.6738], ["O", 0.4899, 0.651, 0.5555], ["O", 0.2817, 0.6928, 0.6267], ["Si", 0.2034, 0.761, 0.6611], ["Ta", 0.8594, 0.3125, 0.761], ["O", 0.2269, 0.7418, 0.7112], ["Ta", 0.8674, 0.6193, 0.5525], ["O", 0.0414, 0.0697, 0.6006], ["O", 0.9345, 0.1664, 0.773], ["O", 0.5278, 0.1326, 0.9679], ["Si", 0.1784, 0.7294, 0.8323], ["O", 0.3721, 0.1734, 0.7878], ["O", 0.8846, 0.7139, 0.6937], ["O", 0.321, 0.5009, 0.6677]]}, "definitions": "The barrier for holes is the channel's valence edge less the insulator's, and that for electrons is the insulator's conduction edge less the channel's. By our own rule, the glass's valence edge passes over one filled level for every 20 anions, which in oxides usually puts it 0.2 to 0.7 eV under the highest, and with nitrogen can put it further. Its conduction edge passes over up to as many empty levels that are spread over fewer than ten atoms.", "run_times": ["r²SCAN and HSE06 on the channel's crystal in our DFT code (8 atoms): 85 s on 16 vCPUs (Intel Xeon).", "melt, quench and vibrations of the glass with PET-MAD, 6 runs (104 atoms): 1,718 to 2,191 s each on 4 vCPUs (AMD EPYC).", "r²SCAN relaxation of the glass in our DFT code, 6 runs (104 atoms): 182 to 539 s each on 16 vCPUs (AMD EPYC, Intel Xeon).", "levels of the glass in our DFT code, once with HSE06 and twice with dielectric-dependent PBE0, 6 runs (104 atoms): 229 to 577 s each on 16 vCPUs (AMD EPYC, Intel Xeon).", "melt and quench of the insulator on the channel with PET-MAD, 10 runs (230 atoms): 535 to 1,407 s each on 16 vCPUs (AMD EPYC, Intel Xeon).", "r²SCAN relaxation of the stack in our DFT code, 10 runs (230 atoms): 149 to 795 s each on 16 vCPUs (AMD EPYC, Intel Xeon)."]}